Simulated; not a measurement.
{"material": "monolayer BiOBr on Pt(111)", "family": "contacts to monolayer semiconductors", "design": {"channel": "BiOBr", "contact": "Pt", "face": null}, "system": "monolayer BiOBr on Pt(111)", "channel": "BiOBr", "contact": "Pt", "contact_structure": "fcc", "contact_face": "(111)", "method": "One unstrained sheet on a slab of the contact, relaxed in r²SCAN+rVV10 by our DFT code, with 0.1 eV of Gaussian smearing, from a structure that the learned potential PET-MAD had chosen and relaxed. The Fermi level and the electrostatic potential are from r²SCAN+rVV10 single points in our DFT code. The work of separation is from r²SCAN+rVV10 single points on the whole and its two parts, in our DFT code. The free sheet's HSE06 band edges, from our DFT code, with spin–orbit shifts from HSE06 runs with and without the coupling in our DFT code, are placed by the electrostatic potential at the sheet's innermost atoms. The values are the cells' weighted mean. The check against measurements used spin–orbit shifts from r²SCAN+rVV10 in VASP, and wasn't repeated with the shifts that are used here.", "check_against_measurements": {"summary": "Against published spectra of 18 monolayers on clean conductors (such as those of Bruix et al.), hole barriers were 0.20 eV off (root mean square, and 0.64 at worst), and the change from one channel to another 0.13 eV off, while three monolayer transistors' electron barriers (Xing et al. and Liu et al.) were 0.16 to 0.63 eV under the calculated ones. The change from one contact to another is much less sure: in those spectra it was 0.23 eV off, no better than predicting no change (0.20), and in devices, mostly of thicker flakes that were calculated as one sheet, it was 0.34 eV off against 0.42, a gain that rests on one laboratory's series, with only 5 of 14 large calculated changes measured at half their size or more. One more measured contact gave no result, as its relaxation didn't settle. A later comparison, with one spectrum each of MoSSe, WSSe, PtTe₂, phosphorene, arsenene and PbI₂ (such as that of Sakano et al.), was worse: their hole barriers were 0.38 eV off (0.73 for phosphorene), and a change of channel 0.41 eV, against 0.73 for predicting none. Beyond those, only the dichalcogenides of Mo and W, PtSe₂, InSe and GaSe were compared. The other properties, the metallic compounds and most of the other contacts weren't.", "properties": {"electron barrier": {"bar": "missed, with an error of 0.23 eV in a change of contact in spectra, against 0.20 for predicting no change, though it met the bar in devices and, over all the spectra, for a change of channel", "least_change_taken_as_resolved": "0.45 eV"}, "hole barrier": {"bar": "missed, with an error of 0.23 eV in a change of contact in spectra, against 0.20 for predicting no change, though it met the bar in devices and, over all the spectra, for a change of channel", "least_change_taken_as_resolved": "0.45 eV"}}, "failed": {"a barrier's change between two contacts, against spectra": "an error in a change of 0.23 eV, against a bar of 0.40 and 0.20 for predicting no change, though it beat that against devices"}}, "limits": "This is an ideal, clean and static contact to an undoped sheet, unlike a metal that is evaporated straight onto one. The free sheet's edges are moved rigidly, which leaves out the contact's screening of the gap and the mixing of their states. Barriers read from transistors can be far lower. Only pure Fe, Co and Ni have spin, and no charge density wave is looked for, though a contact's free top layer can relax into one. The sheet can shift one thin slab's work function by up to about 0.3 eV.", "definitions": "The electron barrier is the sheet's conduction edge less the Fermi level, and the hole barrier the Fermi level less its valence edge. The spacing is between the two facing planes of atoms. The work of separation parts the two without letting either relax.", "free_sheet": {"structure": "matlockite type", "lattice_A": [3.898, 3.898], "ionisation_energy_eV": 7.879, "electron_affinity_eV": 4.886}, "values": {"electron_barrier_eV": 0.055, "hole_barrier_eV": 2.938, "work_function_of_slab_underside_eV": 5.827, "vacuum_level_change_on_adding_sheet_eV": -0.85, "rigid_work_of_separation_J_per_m2": 0.49, "spacing_between_outer_planes_A": 2.94}, "cells": [{"contact_thickness": "4 planes", "contact_strains": [0.0036, -0.0067], "area_A2": 106.39, "weight": 0.5, "values": {"electron_barrier_eV": 0.066, "hole_barrier_eV": 2.928, "work_function_of_slab_underside_eV": 5.834, "vacuum_level_change_on_adding_sheet_eV": -0.847, "rigid_work_of_separation_J_per_m2": 0.491, "spacing_between_outer_planes_A": 2.942}, "largest_force_eV_per_A": 0.013, "structure_from_learned_potential": {"cell_A": [[3.898, 3.898, 0.0], [-15.594, 11.695, 0.0], [0.0, 0.0, 29.594]], "symbols": ["Bi", "Br", "Bi", "O", "O", "Br", "Bi", "Br", "Bi", "O", "O", "Br", "Bi", "Br", "Bi", "O", "O", "Br", "Bi", "Br", "Bi", "O", "O", "Br", "Bi", "Br", "Bi", "O", "O", "Br", "Bi", "Br", "Bi", "O", "O", "Br", "Bi", "Br", "Bi", "O", "O", "Br", "Pt", "Pt", "Pt", "Pt", "Pt", "Pt", "Pt", "Pt", "Pt", "Pt", "Pt", "Pt", "Pt", "Pt", "Pt", "Pt", "Pt", "Pt", "Pt", "Pt", "Pt", "Pt", "Pt", "Pt", "Pt", "Pt", "Pt", "Pt", "Pt", "Pt", "Pt", "Pt", "Pt", "Pt", "Pt", "Pt", "Pt", "Pt", "Pt", "Pt", "Pt", "Pt", "Pt", "Pt", "Pt", "Pt", "Pt", "Pt", "Pt", "Pt", "Pt", "Pt", "Pt", "Pt", "Pt", "Pt", "Pt", "Pt", "Pt", "Pt", "Pt", "Pt", "Pt", "Pt"], "positions_A": [[-20.708, 22.599, 20.991], [-18.759, 24.548, 22.593], [-18.762, 24.548, 18.489], [-20.71, 24.548, 19.724], [-18.761, 22.599, 19.727], [-20.729, 22.624, 16.825], [-16.806, 18.696, 20.987], [-14.859, 20.648, 22.593], [-14.866, 20.649, 18.48], [-16.807, 20.648, 19.724], [-14.856, 18.699, 19.724], [-16.811, 18.703, 16.847], [-16.81, 22.6, 20.989], [-14.858, 24.545, 22.592], [-14.859, 24.543, 18.487], [-16.809, 24.55, 19.728], [-14.859, 22.597, 19.724], [-16.802, 22.593, 16.853], [-12.907, 14.8, 20.985], [-10.96, 16.749, 22.594], [-10.965, 16.751, 18.473], [-12.907, 16.751, 19.723], [-10.956, 14.801, 19.72], [-12.907, 14.798, 16.834], [-12.909, 18.7, 20.989], [-10.959, 20.646, 22.591], [-10.961, 20.646, 18.487], [-12.909, 20.645, 19.724], [-10.961, 18.697, 19.722], [-12.883, 18.676, 16.814], [-9.013, 10.906, 20.986], [-7.063, 12.852, 22.594], [-7.062, 12.849, 18.475], [-9.013, 12.858, 19.721], [-7.062, 10.906, 19.724], [-9.017, 10.909, 16.842], [-9.011, 14.802, 20.99], [-7.063, 16.75, 22.593], [-7.064, 16.75, 18.487], [-9.01, 16.746, 19.72], [-7.068, 14.803, 19.72], [-9.012, 14.808, 16.757], [0.008, 0.008, 13.875], [1.963, 1.962, 13.876], [-0.718, 2.692, 13.896], [-3.405, 3.426, 13.87], [1.222, 4.649, 13.876], [-1.452, 5.377, 13.862], [-4.13, 6.102, 13.881], [-6.809, 6.833, 13.863], [-9.485, 7.557, 13.899], [-2.188, 8.058, 13.886], [-4.863, 8.777, 13.863], [-7.538, 9.508, 13.876], [-10.212, 10.238, 13.876], [-12.893, 10.966, 13.923], [-8.268, 12.18, 13.876], [-10.953, 12.922, 13.874], [-12.102, 14.051, 11.574], [-14.051, 12.102, 11.574], [-1.137, 1.137, 11.574], [0.081, 5.766, 11.574], [0.812, 3.086, 11.574], [-1.868, 3.817, 11.574], [-4.548, 4.548, 11.574], [-3.33, 9.178, 11.574], [-6.01, 9.909, 11.574], [-2.599, 6.497, 11.574], [-5.279, 7.228, 11.574], [-7.959, 7.959, 11.574], [-10.64, 8.69, 11.574], [-9.421, 13.32, 11.574], [-8.69, 10.64, 11.574], [-11.37, 11.37, 11.574], [-12.508, 12.508, 9.311], [-10.558, 14.457, 9.311], [2.355, 3.492, 9.311], [-0.325, 4.223, 9.311], [0.406, 1.543, 9.311], [-2.274, 2.274, 9.311], [-1.056, 6.904, 9.311], [-3.736, 7.634, 9.311], [-6.416, 8.366, 9.311], [-3.005, 4.954, 9.311], [-5.685, 5.685, 9.311], [-8.366, 6.416, 9.311], [-7.147, 11.046, 9.311], [-9.827, 11.777, 9.311], [-9.096, 9.096, 9.311], [-11.777, 9.827, 9.311], [-12.914, 10.964, 7.0], [-10.964, 12.914, 7.0], [1.949, 1.949, 7.0], [-0.731, 2.68, 7.0], [0.0, 0.0, 7.0], [1.218, 4.629, 7.0], [-1.462, 5.36, 7.0], [-4.142, 6.091, 7.0], [-6.822, 6.822, 7.0], [-3.411, 3.411, 7.0], [-2.193, 8.041, 7.0], [-4.873, 8.772, 7.0], [-7.553, 9.502, 7.0], [-10.234, 10.234, 7.0], [-9.502, 7.553, 7.0], [-8.284, 12.183, 7.0]]}, "structure_after_dft": {"cell_A": [[3.898, 3.898, 0.0], [-15.594, 11.695, 0.0], [0.0, 0.0, 29.594]], "symbols": ["Bi", "Br", "Bi", "O", "O", "Br", "Bi", "Br", "Bi", "O", "O", "Br", "Bi", "Br", "Bi", "O", "O", "Br", "Bi", "Br", "Bi", "O", "O", "Br", "Bi", "Br", "Bi", "O", "O", "Br", "Bi", "Br", "Bi", "O", "O", "Br", "Bi", "Br", "Bi", "O", "O", "Br", "Pt", "Pt", "Pt", "Pt", "Pt", "Pt", "Pt", "Pt", "Pt", "Pt", "Pt", "Pt", "Pt", "Pt", "Pt", "Pt", "Pt", "Pt", "Pt", "Pt", "Pt", "Pt", "Pt", "Pt", "Pt", "Pt", "Pt", "Pt", "Pt", "Pt", "Pt", "Pt", "Pt", "Pt", "Pt", "Pt", "Pt", "Pt", "Pt", "Pt", "Pt", "Pt", "Pt", "Pt", "Pt", "Pt", "Pt", "Pt", "Pt", "Pt", "Pt", "Pt", "Pt", "Pt", "Pt", "Pt", "Pt", "Pt", "Pt", "Pt", "Pt", "Pt", "Pt", "Pt"], "positions_A": [[-20.71, 22.602, 20.923], [-18.762, 24.552, 22.512], [-18.759, 24.549, 18.416], [-20.71, 24.548, 19.665], [-18.761, 22.601, 19.67], [-20.73, 22.624, 16.824], [-16.804, 18.695, 20.924], [-14.858, 20.649, 22.512], [-14.863, 20.654, 18.422], [-16.809, 20.65, 19.674], [-14.855, 18.698, 19.668], [-16.813, 18.704, 16.865], [-16.813, 22.603, 20.925], [-14.859, 24.548, 22.513], [-14.856, 24.545, 18.423], [-16.81, 24.551, 19.67], [-14.859, 22.598, 19.674], [-16.803, 22.593, 16.862], [-12.905, 14.797, 20.911], [-10.959, 16.749, 22.506], [-10.963, 16.753, 18.408], [-12.908, 16.751, 19.663], [-10.957, 14.8, 19.658], [-12.906, 14.795, 16.85], [-12.907, 18.697, 20.921], [-10.957, 20.645, 22.51], [-10.96, 20.648, 18.413], [-12.907, 20.646, 19.668], [-10.961, 18.698, 19.663], [-12.885, 18.678, 16.813], [-9.017, 10.909, 20.913], [-7.065, 12.855, 22.507], [-7.059, 12.85, 18.409], [-9.014, 12.857, 19.659], [-7.062, 10.905, 19.666], [-9.016, 10.906, 16.851], [-9.012, 14.802, 20.914], [-7.063, 16.752, 22.508], [-7.062, 16.75, 18.403], [-9.01, 16.747, 19.658], [-7.067, 14.804, 19.659], [-9.012, 14.806, 16.782], [-0.002, -0.003, 13.888], [1.952, 1.95, 13.89], [-0.729, 2.678, 13.914], [-3.414, 3.409, 13.883], [1.212, 4.635, 13.89], [-1.46, 5.362, 13.884], [-4.133, 6.082, 13.892], [-6.816, 6.815, 13.884], [-9.496, 7.546, 13.914], [-2.196, 8.043, 13.895], [-4.866, 8.764, 13.883], [-7.541, 9.49, 13.886], [-10.225, 10.227, 13.89], [-12.908, 10.957, 13.926], [-8.278, 12.174, 13.888], [-10.961, 12.909, 13.888], [-12.102, 14.051, 11.598], [-14.051, 12.102, 11.598], [-1.137, 1.137, 11.598], [0.081, 5.766, 11.598], [0.812, 3.086, 11.598], [-1.868, 3.817, 11.598], [-4.548, 4.548, 11.598], [-3.33, 9.178, 11.598], [-6.01, 9.909, 11.598], [-2.599, 6.497, 11.598], [-5.279, 7.228, 11.598], [-7.959, 7.959, 11.598], [-10.64, 8.69, 11.598], [-9.421, 13.32, 11.598], [-8.69, 10.64, 11.598], [-11.37, 11.37, 11.598], [-12.508, 12.508, 9.346], [-10.558, 14.457, 9.346], [2.355, 3.492, 9.346], [-0.325, 4.223, 9.346], [0.406, 1.543, 9.346], [-2.274, 2.274, 9.346], [-1.056, 6.904, 9.346], [-3.736, 7.634, 9.346], [-6.416, 8.366, 9.346], [-3.005, 4.954, 9.346], [-5.685, 5.685, 9.346], [-8.366, 6.416, 9.346], [-7.147, 11.046, 9.346], [-9.827, 11.777, 9.346], [-9.096, 9.096, 9.346], [-11.777, 9.827, 9.346], [-12.914, 10.964, 7.057], [-10.964, 12.914, 7.057], [1.949, 1.949, 7.057], [-0.731, 2.68, 7.057], [0.0, 0.0, 7.057], [1.218, 4.629, 7.057], [-1.462, 5.36, 7.057], [-4.142, 6.091, 7.057], [-6.822, 6.822, 7.057], [-3.411, 3.411, 7.057], [-2.193, 8.041, 7.057], [-4.873, 8.772, 7.057], [-7.553, 9.502, 7.057], [-10.234, 10.234, 7.057], [-9.502, 7.553, 7.057], [-8.284, 12.183, 7.057]]}}, {"contact_thickness": "5 planes", "contact_strains": [0.0036, -0.0067], "area_A2": 106.39, "weight": 0.5, "values": {"electron_barrier_eV": 0.044, "hole_barrier_eV": 2.949, "work_function_of_slab_underside_eV": 5.819, "vacuum_level_change_on_adding_sheet_eV": -0.854, "rigid_work_of_separation_J_per_m2": 0.488, "spacing_between_outer_planes_A": 2.938}, "largest_force_eV_per_A": 0.017, "structure_from_learned_potential": {"cell_A": [[3.898, 3.898, 0.0], [-15.594, 11.695, 0.0], [0.0, 0.0, 31.898]], "symbols": ["Bi", "Br", "Bi", "O", "O", "Br", "Bi", "Br", "Bi", "O", "O", "Br", "Bi", "Br", "Bi", "O", "O", "Br", "Bi", "Br", "Bi", "O", "O", "Br", "Bi", "Br", "Bi", "O", "O", "Br", "Bi", "Br", "Bi", "O", "O", "Br", "Bi", "Br", "Bi", "O", "O", "Br", "Pt", "Pt", "Pt", "Pt", "Pt", "Pt", "Pt", "Pt", "Pt", "Pt", "Pt", "Pt", "Pt", "Pt", "Pt", "Pt", "Pt", "Pt", "Pt", "Pt", "Pt", "Pt", "Pt", "Pt", "Pt", "Pt", "Pt", "Pt", "Pt", "Pt", "Pt", "Pt", "Pt", "Pt", "Pt", "Pt", "Pt", "Pt", "Pt", "Pt", "Pt", "Pt", "Pt", "Pt", "Pt", "Pt", "Pt", "Pt", "Pt", "Pt", "Pt", "Pt", "Pt", "Pt", "Pt", "Pt", "Pt", "Pt", "Pt", "Pt", "Pt", "Pt", "Pt", "Pt", "Pt", "Pt", "Pt", "Pt", "Pt", "Pt", "Pt", "Pt", "Pt", "Pt", "Pt", "Pt", "Pt", "Pt", "Pt", "Pt"], "positions_A": [[-15.079, 18.936, 23.294], [-13.13, 20.884, 24.896], [-13.132, 20.884, 20.793], [-15.078, 20.881, 22.025], [-13.134, 18.936, 22.025], [-15.082, 18.944, 19.065], [-11.18, 15.037, 23.294], [-9.232, 16.986, 24.896], [-9.235, 16.987, 20.792], [-11.182, 16.986, 22.028], [-9.233, 15.038, 22.029], [-11.203, 15.062, 19.128], [-11.181, 18.938, 23.29], [-9.232, 20.884, 24.898], [-9.231, 20.881, 20.778], [-11.18, 20.89, 22.026], [-9.23, 18.938, 22.028], [-11.187, 18.942, 19.144], [-7.28, 11.137, 23.29], [-5.333, 13.087, 24.897], [-5.339, 13.089, 20.782], [-7.281, 13.087, 22.026], [-5.33, 11.139, 22.027], [-7.285, 11.142, 19.149], [-7.282, 15.038, 23.291], [-5.332, 16.984, 24.896], [-5.332, 16.982, 20.789], [-7.282, 16.988, 22.03], [-5.332, 15.036, 22.026], [-7.274, 15.031, 19.156], [-3.382, 7.24, 23.289], [-1.434, 9.188, 24.897], [-1.439, 9.19, 20.777], [-3.381, 9.19, 22.027], [-1.43, 7.241, 22.025], [-3.38, 7.237, 19.136], [-3.384, 11.14, 23.293], [-1.433, 13.086, 24.895], [-1.435, 13.086, 20.792], [-3.383, 13.085, 22.027], [-1.435, 11.137, 22.026], [-3.357, 11.114, 19.114], [0.018, 0.002, 16.2], [1.964, 1.953, 16.176], [-0.709, 2.683, 16.177], [-3.389, 3.411, 16.227], [1.235, 4.625, 16.177], [-1.45, 5.368, 16.176], [-4.128, 6.102, 16.178], [-6.809, 6.832, 16.198], [-9.497, 7.566, 16.169], [-2.183, 8.046, 16.177], [-4.87, 8.789, 16.177], [-7.544, 9.517, 16.165], [-10.221, 10.242, 16.183], [-12.9, 10.974, 16.164], [-8.28, 12.199, 16.186], [-10.954, 12.918, 16.164], [-12.102, 14.051, 13.869], [-14.051, 12.102, 13.869], [-1.137, 1.137, 13.869], [0.081, 5.766, 13.869], [0.812, 3.086, 13.869], [-1.868, 3.817, 13.869], [-4.548, 4.548, 13.869], [-3.33, 9.178, 13.869], [-6.01, 9.909, 13.869], [-2.599, 6.497, 13.869], [-5.279, 7.228, 13.869], [-7.959, 7.959, 13.869], [-10.64, 8.69, 13.869], [-9.421, 13.32, 13.869], [-8.69, 10.64, 13.869], [-11.37, 11.37, 13.869], [-12.508, 12.508, 11.598], [-10.558, 14.457, 11.598], [2.355, 3.492, 11.598], [-0.325, 4.223, 11.598], [0.406, 1.543, 11.598], [-2.274, 2.274, 11.598], [-1.056, 6.904, 11.598], [-3.736, 7.634, 11.598], [-6.416, 8.366, 11.598], [-3.005, 4.954, 11.598], [-5.685, 5.685, 11.598], [-8.366, 6.416, 11.598], [-7.147, 11.046, 11.598], [-9.827, 11.777, 11.598], [-9.096, 9.096, 11.598], [-11.777, 9.827, 11.598], [-12.914, 10.964, 9.319], [-10.964, 12.914, 9.319], [1.949, 1.949, 9.319], [-0.731, 2.68, 9.319], [0.0, 0.0, 9.319], [1.218, 4.629, 9.319], [-1.462, 5.36, 9.319], [-4.142, 6.091, 9.319], [-6.822, 6.822, 9.319], [-3.411, 3.411, 9.319], [-2.193, 8.041, 9.319], [-4.873, 8.772, 9.319], [-7.553, 9.502, 9.319], [-10.234, 10.234, 9.319], [-9.502, 7.553, 9.319], [-8.284, 12.183, 9.319], [-9.421, 13.32, 7.0], [-11.37, 11.37, 7.0], [-14.051, 12.102, 7.0], [-1.137, 1.137, 7.0], [-12.102, 14.051, 7.0], [0.812, 3.086, 7.0], [-1.868, 3.817, 7.0], [-4.548, 4.548, 7.0], [-3.33, 9.178, 7.0], [0.081, 5.766, 7.0], [-2.599, 6.497, 7.0], [-5.279, 7.228, 7.0], [-7.959, 7.959, 7.0], [-10.64, 8.69, 7.0], [-6.01, 9.909, 7.0], [-8.69, 10.64, 7.0]]}, "structure_after_dft": {"cell_A": [[3.898, 3.898, 0.0], [-15.594, 11.695, 0.0], [0.0, 0.0, 31.898]], "symbols": ["Bi", "Br", "Bi", "O", "O", "Br", "Bi", "Br", "Bi", "O", "O", "Br", "Bi", "Br", "Bi", "O", "O", "Br", "Bi", "Br", "Bi", "O", "O", "Br", "Bi", "Br", "Bi", "O", "O", "Br", "Bi", "Br", "Bi", "O", "O", "Br", "Bi", "Br", "Bi", "O", "O", "Br", "Pt", "Pt", "Pt", "Pt", "Pt", "Pt", "Pt", "Pt", "Pt", "Pt", "Pt", "Pt", "Pt", "Pt", "Pt", "Pt", "Pt", "Pt", "Pt", "Pt", "Pt", "Pt", "Pt", "Pt", "Pt", "Pt", "Pt", "Pt", "Pt", "Pt", "Pt", "Pt", "Pt", "Pt", "Pt", "Pt", "Pt", "Pt", "Pt", "Pt", "Pt", "Pt", "Pt", "Pt", "Pt", "Pt", "Pt", "Pt", "Pt", "Pt", "Pt", "Pt", "Pt", "Pt", "Pt", "Pt", "Pt", "Pt", "Pt", "Pt", "Pt", "Pt", "Pt", "Pt", "Pt", "Pt", "Pt", "Pt", "Pt", "Pt", "Pt", "Pt", "Pt", "Pt", "Pt", "Pt", "Pt", "Pt", "Pt", "Pt"], "positions_A": [[-15.08, 18.937, 23.195], [-13.131, 20.886, 24.789], [-13.13, 20.885, 20.682], [-15.077, 20.881, 21.938], [-13.135, 18.939, 21.939], [-15.082, 18.942, 19.053], [-11.184, 15.041, 23.207], [-9.238, 16.993, 24.795], [-9.233, 16.988, 20.7], [-11.184, 16.987, 21.949], [-9.235, 15.04, 21.955], [-11.205, 15.063, 19.11], [-11.188, 18.943, 23.195], [-9.236, 20.889, 24.789], [-9.227, 20.881, 20.692], [-11.184, 20.891, 21.939], [-9.232, 18.939, 21.949], [-11.185, 18.938, 19.136], [-7.276, 11.133, 23.208], [-5.332, 13.087, 24.796], [-5.338, 13.093, 20.705], [-7.282, 13.089, 21.959], [-5.329, 11.136, 21.951], [-7.288, 11.144, 19.153], [-7.287, 15.042, 23.21], [-5.333, 16.987, 24.797], [-5.33, 16.983, 20.708], [-7.285, 16.99, 21.955], [-5.333, 15.037, 21.959], [-7.274, 15.03, 19.149], [-3.378, 7.236, 23.192], [-1.432, 9.187, 24.787], [-1.437, 9.193, 20.688], [-3.382, 9.191, 21.945], [-1.43, 7.239, 21.938], [-3.382, 7.237, 19.134], [-3.38, 11.135, 23.204], [-1.429, 13.083, 24.793], [-1.434, 13.088, 20.696], [-3.381, 13.084, 21.951], [-1.436, 11.137, 21.945], [-3.357, 11.114, 19.09], [-0.004, 0.002, 16.201], [1.955, 1.941, 16.171], [-0.732, 2.68, 16.176], [-3.416, 3.412, 16.215], [1.217, 4.628, 16.175], [-1.466, 5.36, 16.172], [-4.15, 6.099, 16.176], [-6.83, 6.827, 16.205], [-9.514, 7.559, 16.17], [-2.203, 8.046, 16.175], [-4.889, 8.784, 16.174], [-7.561, 9.511, 16.172], [-10.232, 10.23, 16.18], [-12.917, 10.964, 16.171], [-8.298, 12.194, 16.181], [-10.966, 12.914, 16.171], [-12.102, 14.051, 13.876], [-14.051, 12.102, 13.876], [-1.137, 1.137, 13.876], [0.081, 5.766, 13.876], [0.812, 3.086, 13.876], [-1.868, 3.817, 13.876], [-4.548, 4.548, 13.876], [-3.33, 9.178, 13.876], [-6.01, 9.909, 13.876], [-2.599, 6.497, 13.876], [-5.279, 7.228, 13.876], [-7.959, 7.959, 13.876], [-10.64, 8.69, 13.876], [-9.421, 13.32, 13.876], [-8.69, 10.64, 13.876], [-11.37, 11.37, 13.876], [-12.508, 12.508, 11.628], [-10.558, 14.457, 11.628], [2.355, 3.492, 11.628], [-0.325, 4.223, 11.628], [0.406, 1.543, 11.628], [-2.274, 2.274, 11.628], [-1.056, 6.904, 11.628], [-3.736, 7.634, 11.628], [-6.416, 8.366, 11.628], [-3.005, 4.954, 11.628], [-5.685, 5.685, 11.628], [-8.366, 6.416, 11.628], [-7.147, 11.046, 11.628], [-9.827, 11.777, 11.628], [-9.096, 9.096, 11.628], [-11.777, 9.827, 11.628], [-12.914, 10.964, 9.377], [-10.964, 12.914, 9.377], [1.949, 1.949, 9.377], [-0.731, 2.68, 9.377], [0.0, 0.0, 9.377], [1.218, 4.629, 9.377], [-1.462, 5.36, 9.377], [-4.142, 6.091, 9.377], [-6.822, 6.822, 9.377], [-3.411, 3.411, 9.377], [-2.193, 8.041, 9.377], [-4.873, 8.772, 9.377], [-7.553, 9.502, 9.377], [-10.234, 10.234, 9.377], [-9.502, 7.553, 9.377], [-8.284, 12.183, 9.377], [-9.421, 13.32, 7.078], [-11.37, 11.37, 7.078], [-14.051, 12.102, 7.078], [-1.137, 1.137, 7.078], [-12.102, 14.051, 7.078], [0.812, 3.086, 7.078], [-1.868, 3.817, 7.078], [-4.548, 4.548, 7.078], [-3.33, 9.178, 7.078], [0.081, 5.766, 7.078], [-2.599, 6.497, 7.078], [-5.279, 7.228, 7.078], [-7.959, 7.959, 7.078], [-10.64, 8.69, 7.078], [-6.01, 9.909, 7.078], [-8.69, 10.64, 7.078]]}}], "run_times": ["starting structure from the learned potential PET-MAD, 2 runs (106 to 122 atoms): 38 to 39 s each on 16 vCPUs (AMD EPYC).", "r²SCAN+rVV10 relaxation in our DFT code, 2 runs (106 to 122 atoms): 597 to 1,228 s each on 60 vCPUs (AMD EPYC).", "r²SCAN+rVV10 single point in our DFT code, 2 runs (106 to 122 atoms): 142 to 229 s each on 60 vCPUs (AMD EPYC).", "r²SCAN+rVV10 single points on the whole and its two parts in our DFT code, 2 runs (106 to 122 atoms): 205 to 305 s each on 60 vCPUs (AMD EPYC).", "HSE06 run on the free sheet of BiOBr for its spin–orbit shifts, without the coupling, started from r²SCAN, in our DFT code (6 atoms): 557 s on 16 vCPUs (Intel Xeon).", "HSE06 run on the free sheet of BiOBr for its spin–orbit shifts, with the coupling, started from r²SCAN, in our DFT code (6 atoms): 3,389 s on 16 vCPUs (Intel Xeon)."]}